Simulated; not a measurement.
{"formula": "HfZr3Co2", "space_group": "Fmm2", "property": "orbital make-up of the electronic states", "method": {"name": "r²SCAN, with Löwdin's projections of the states", "program": "our DFT code", "known_error": "In our tests on 61 crystals, our DFT code and VASP agreed within 0.05 eV on a centre and 1 point on a share nine times in ten, but another choice of orbitals often changes a share by 10 to 60% of itself, and typically moves a centre by 0.1 eV, or by 0.3 for an early metal's d and 0.7 for a metal's p."}, "notes": ["Our DFT code projects the states on free atoms' orbitals, made orthogonal by Löwdin's method, and our own script averages over energy, so counts and shares are approximate.", "A shell's centre is the mean energy of the middle 80% of its filled states, over all its element's atoms, and its marks are the means around their 10% and 90% points. Its count includes its share of the bonds, so a formally empty shell has one too.", "Energies are from the Fermi level, and states are counted down to −12 eV, or −17 for Hf 5d and Zr 4d. A shell may have gaps between its marks, so its centre is a mean and needn't be a level. Weight in a distant band can pull a mark far out, and the centre too.", "Densities of states are of both spins, and are converged to about 5%, except beside narrow peaks and in dips. Those at the Fermi level are averaged over about 0.1 eV, so beside a steep edge they take in its tail.", "The rest of the states lies in shells that aren't named, such as most elements' outer s, or in no orbital, as between the atoms. Most metals' empty p shells aren't projected on, so their neighbours' counts and shares take in part of that weight.", "These states are calculated without spin–orbit coupling, which would split Hf 5d.", "The remaining notes are on the crystal's structure and ground state.", "r²SCAN puts the magnetic metals Cr, Fe and Co too low in energy beside many of their compounds, so one that has been made can seem unstable, most of all where that element is among its competing phases.", "r²SCAN can give a metal moments that are too large, or that the real one lacks, and can choose the wrong order."], "values": {"filled_shells": {"Hf 5d": {"electrons_per_atom": 3.0, "centre_eV": -1.82, "lower_mark_eV": -3.6, "upper_mark_eV": -0.4}, "Zr 4d": {"electrons_per_atom": 3.1, "centre_eV": -1.79, "lower_mark_eV": -3.6, "upper_mark_eV": -0.4}, "Co 3d": {"electrons_per_atom": 7.8, "centre_eV": -2.15, "lower_mark_eV": -3.2, "upper_mark_eV": -1.1}}, "states_at_the_fermi_level_per_eV_per_atom": 0.79, "mean_states_per_eV_per_atom_in_ranges_from_the_fermi_level": {"−1.5 to 0 eV": 1.16, "−0.3 to 0 eV": 0.76, "0 to 0.3 eV": 0.94, "0 to 1.5 eV": 1.15}, "shares_at_the_fermi_level_percent": {"Zr 4d": 48, "Co 3d": 22, "Hf 5d": 15, "the rest": 15}, "states_at_the_fermi_level_per_eV_per_atom_of_its_element": {"Hf 5d": 0.71, "Zr 4d": 0.76, "Co 3d": 0.51}}, "structure": {"cell": {"a": 5.582, "b": 8.859, "c": 8.953}, "sites": [["Hf", "4a", 0, 0, 0], ["Zr", "4a", 0, 0, 0.3515], ["Zr", "8c", 0, 0.1751, 0.676], ["Co", "8b", 0.25, 0.25, 0.4272]], "relaxed_in": "r²SCAN", "starting_structure": "a calculated one from the Open Quantum Materials Database"}, "ground_state": {"method": "r²SCAN", "program": "our DFT code", "energy_above_hull_meV_per_atom": 68, "magnetic_order": "antiferromagnetic"}, "notes_on_the_results": {"notes": ["Within 1.5 eV of the Fermi level the density of states, per eV and atom and averaged over about 0.1 eV, is highest (2.07) at −1.45 eV. Within 1.5 eV of the Fermi level it is lowest (0.73) at −0.10 eV."]}, "run_times": {"this_property": ["Our DFT code, r²SCAN single point with density of states (12 atoms, 256 k-points, 1,568-point k-mesh for the density of states, spin-polarised): 1.8 min on 16 vCPUs (AMD EPYC)."]}}